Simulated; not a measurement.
{"formula": "CaBi2RuO8", "space_group": "P2/m", "property": "magnetic ground state among collinear orders", "method": {"name": "r²SCAN", "program": "dft", "known_error": "On oxides and halides that come out as metals without a U in our tests, it told rightly whether a magnet has a net moment or is an antiferromagnet in 25 of 44, and gave moments to 32 of 38 that have no magnetic order. Its competing phases and elements may have used any of our builds. Put on one zero, their energies agreed within 0.13 meV per atom in nine of ten, but about one magnetic run in fifty ended in another state."}, "notes": ["The moments are spins alone, and a site's is that within a sphere whose radius is about 0.4 of its atom's shortest bond. That holds only a third to three quarters of a 4d or 5d ion's spin.", "A label such as O2 counts that element's sites, in the structure's order.", "The values with spin–orbit coupling rest on a further run, with no atom moved and the spins started along c. All the others leave it out.", "Without a U, r²SCAN can turn an insulating oxide or halide with moments into a metal.", "The magnetic orders were compared without spin–orbit coupling, which is strong on Ru, and can change which is lowest.", "r²SCAN can give a metal moments that are too large, or that the real one lacks, and can choose the wrong order."], "caution": "Some of these results are doubtful; see the notes after them.", "structure": {"cell": {"a": 4.887, "b": 6.739, "c": 4.892, "beta": 91.77}, "sites": [["Ca", "1a", 0, 0, 0], ["Bi", "2l", 0.5, 0.2537, 0.5], ["Ru", "1b", 0, 0.5, 0], ["O", "2m", 0.3157, 0, 0.6806], ["O", "2n", 0.2836, 0.5, 0.7112], ["O", "4o", 0.1905, 0.2832, 0.1867]], "relaxed_in": "r²SCAN", "starting_structure": "a calculated one from the Alexandria database"}, "values": {"magnetic_order": "antiferromagnetic", "kind_of_order_is_decided_in_this_method": true, "net_moment_μB_per_formula_unit": 0.0, "site_moments_μB": {"Ru": [1.34, -1.34], "O2": [0.04, -0.04], "O3": [0.14, -0.14]}, "with_spin_orbit": {"sizes_of_spin_moments_μB": {"Ru": 1.33}}, "without_it_on_the_same_k_points": {"sizes_of_spin_moments_μB": {"Ru": 1.34}}, "list_of_orders": [{"order": "the ground state's order (spins opposed in half of the Ru–Ru pairs at 4.90 Å and all at 6.73 Å)", "energy_meV_per_magnetic_atom": -34}, {"order": "spins opposed in all of the Ru–Ru pairs at 4.90 Å and all at 6.73 Å", "energy_meV_per_magnetic_atom": -25}, {"order": "spins opposed in all of the Ru–Ru pairs at 4.90 Å and none at 6.73 Å", "energy_meV_per_magnetic_atom": -21}, {"order": "spins opposed in half of the Ru–Ru pairs at 4.90 Å and none at 6.73 Å", "energy_meV_per_magnetic_atom": -18.2}, {"order": "parallel spins", "energy_meV_per_magnetic_atom": 0}]}, "ground_state": {"method": "r²SCAN", "program": "dft", "energy_above_hull_meV_per_atom": 94}, "notes_on_the_results": {"notes": ["By their coarse meshes of k-points, the list's energies can be several meV off.", "The crystal's structure is within 0.1 Å of space group Cmmm.", "Spins are opposed in half of the Ru–Ru pairs at 4.89 Å and in all at 6.74 Å. The spins form alternating (011) layers, 4.0 Å apart.", "This is the lowest state found from seven collinear starts. The list's distances and energies, per Ru, are from rougher runs with fewer k-points, on the structure relaxed from parallel spins. With the two compared states relaxed and with the full k-points, this state lies 36 meV per Ru below parallel spins. The list leaves out further states, from +8.5 up."]}}